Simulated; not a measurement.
{"formula": "InF3", "space_group": "Pnma", "property": "relaxed structure and formation energy", "method": {"name": "r²SCAN", "program": "dft", "known_error": "On oxides and halides in our tests, it missed measured formation enthalpies by 0.07 eV per atom and volumes by 1% on average. Its competing phases and elements may have used any of our builds. Put on one zero, their energies agreed within 0.13 meV per atom in nine of ten, but about one magnetic run in fifty ended in another state."}, "notes": ["A learned potential took the relaxation's first steps, and DFT finished it. No distortion of lower symmetry was looked for, except any that an order of spins or orbitals brings, so the crystal may be unstable against one.", "The hull is built from a list of measured and predicted phases of these elements, in the same method. Most of those were relaxed by a learned potential and then loosely by DFT, which in a few left the potential's cell as it was.", "A label such as F1 counts that element's sites, in the structure's order.", "The formation energy is relative to tetragonal In and F₂ molecules.", "The gap of a halide in r²SCAN is typically 25 to 35% too narrow, by our tests."], "structure": {"cell": {"a": 5.738, "b": 7.929, "c": 5.443}, "sites": [["In", "4a", 0, 0, 0], ["F", "4c", 0.025, 0.25, 0.1111], ["F", "8d", 0.1962, 0.0551, 0.69]], "relaxed_in": "r²SCAN", "before_relaxation": {"source": "a calculated one from the Alexandria database", "space_group": "Pnma", "cell": {"a": 5.832, "b": 8.093, "c": 5.598}, "sites": [["In", "4a", 0, 0, 0], ["F", "4c", 0.0215, 0.25, 0.1015], ["F", "8d", 0.2004, 0.0503, 0.6961]]}}, "values": {"formation_energy_eV_per_atom": -2.801, "energy_above_hull_meV_per_atom": 0, "cohesive_energy_eV_per_atom": 4.06, "band_gap_eV": 5.14, "gap_is_direct": false, "least_direct_gap_eV": 5.16, "density_g_per_cm3": 4.61, "volume_Å3_per_atom": 15.48, "magnetic_order": "none", "dimensions_of_bonding": 3, "is_polar": false, "nearest_neighbours_Å": {"In–F": 2.07}, "neighbours": {"In": "6 F (4 at 2.07 and 2 at 2.08 Å) [InF₆ octahedron]", "F1": "2 In at 2.08 Å (145° apart)", "F2": "2 In at 2.07 Å (145° apart)"}, "shortest_distances_of_other_pairs_Å": {"In–In": 3.95}, "lowest_mixture_of_other_formulas": [{"formula": "InF2", "space_group": "C2/c", "share_of_atoms": 0.75, "formation_energy_eV_per_atom": -2.498, "structure_is_from": "Alexandria"}, {"formula": "F2", "space_group": "C2/c", "share_of_atoms": 0.25, "formation_energy_eV_per_atom": -0.048, "structure_is_from": "the Materials Project"}], "energy_above_that_mixture_meV_per_atom": -915}, "measured": ["Measured on InF3 (R-3c): band gap 8.2 eV.", "Measured on InF3 (R-3c): cohesive energy 4.31 eV per atom (heats of formation).", "Measured on InF3 (hexagonal, R-3c): density 4.39 g/cm³ (298 K).", "Measured on InF3 (R-3c): formation enthalpy -1189.9 kJ/mol (298 K).", "Measured on InF3 (R-3c): formation enthalpy -1189.9 kJ/mol, or -3.0831 eV/atom (298 K).", "Measured on InF3 (R-3c): volume 15.19 Å³/atom (diffraction)."], "notes_on_the_results": {"notes": ["Through its 6 F, In shares corners with 6 In (In–F–In 145°).", "Another structure of this formula, a measured one (COD 1535574) in space group R-3c, lies 4 meV per atom below the crystal, which counts as a tie, and its volume is about 6% smaller.", "No moments survive from a start with parallel spins.", "The band gap is indirect, from the zone-boundary point k = (0.5, 0, 0.5) to Γ. The least direct gap lies at Γ. Here k is in the reciprocal axes of the conventional cell."]}, "run_times": {"relaxation_and_ground_state": ["The learned potential PET-MAD, first guess at the structure, which DFT may not use (16 atoms): 20 s on 4 vCPUs (AMD EPYC).", "r²SCAN single point, 2 runs (16 atoms): 13 s (150 k-points) and 14 s (36 k-points, spin-polarised) on 4 vCPUs (AMD EPYC).", "r²SCAN relaxation (16 atoms, 36 k-points, 6 steps): 20 s on 4 vCPUs (AMD EPYC).", "r²SCAN single point with band energies (16 atoms, 36 k-points, bands at 71 k-points): 8 s on 16 vCPUs (AMD EPYC).", "r²SCAN single point with band energies (16 atoms, 36 k-points, bands at 28 k-points): 12 s on 4 vCPUs (AMD EPYC).", "Together these used 7.4 vCPU-minutes."]}}